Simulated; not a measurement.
{"formula": "Ac2SeSF2", "space_group": "P-3m1", "property": "relaxed structure and formation energy", "method": {"name": "r²SCAN", "program": "dft", "known_error": "On oxides and halides in our tests, it missed measured formation enthalpies by 0.07 eV per atom and volumes by 1% on average."}, "notes": ["A learned potential took the relaxation's first steps, and DFT finished it. No distortion of lower symmetry was looked for, except any that an order of spins or orbitals brings, so the crystal may be unstable against one.", "The values with spin–orbit coupling rest on a further run, with no atom moved. All the others leave it out.", "The hull is built from a list of measured and predicted phases of these elements, in the same method. Most of those were relaxed by a learned potential and then loosely by DFT, which in a few left the potential's cell as it was.", "The formation energy is relative to fcc Ac, trigonal Se, orthorhombic S₈ and F₂ molecules.", "Our list of phases has no other structure of this formula, so none was compared.", "Actinium has no stable isotope, so this crystal is radioactive.", "The gap in r²SCAN is typically 20 to 30% too narrow, by our tests.", "With spin–orbit coupling a gap in r²SCAN is usually too narrow, so it needn't be nearer the real one than the gap without."], "values": {"formation_energy_eV_per_atom": -3.462, "energy_above_hull_meV_per_atom": 7, "cohesive_energy_eV_per_atom": 5.84, "band_gap_eV": 2.7, "gap_is_direct": true, "least_direct_gap_eV": 2.7, "density_g_per_cm3": 7.45, "volume_Å3_per_atom": 22.39, "magnetic_order": "none", "formation_energy_with_spin_orbit_eV_per_atom": -3.455, "band_gap_with_spin_orbit_eV": 2.57, "least_direct_gap_with_spin_orbit_eV": 2.57, "dimensions_of_bonding": 3, "is_polar": false, "nearest_neighbours_Å": {"Ac–F": 2.51, "S–F": 3.18, "Ac–Se": 3.29}, "neighbours": {"Ac": "3 F at 2.51 Å, 3 S at 3.20 Å and 3 Se at 3.29 Å", "Se": "6 Ac at 3.29 Å", "S": "6 F at 3.18 Å and 6 Ac at 3.20 Å", "F": "3 Ac at 2.51 Å"}, "lowest_mixture_of_other_formulas": [{"formula": "AcSF", "space_group": "P4/nmm", "share_of_atoms": 0.5, "formation_energy_eV_per_atom": -3.513, "structure_is_by_analogy": true}, {"formula": "AcSeF", "space_group": "P6_3/mmc", "share_of_atoms": 0.5, "formation_energy_eV_per_atom": -3.424, "structure_is_by_analogy": true}], "energy_above_that_mixture_meV_per_atom": 7}, "structure": {"cell": {"a": 4.35, "c": 8.2}, "sites": [["Ac", "2d", "1/3", "2/3", 0.2587], ["Se", "1a", 0, 0, 0], ["S", "1b", 0, 0, 0.5], ["F", "2d", "1/3", "2/3", 0.7389]], "relaxed_in": "r²SCAN", "before_relaxation": {"source": "a calculated one from the Alexandria database", "space_group": "P-3m1", "cell": {"a": 4.362, "c": 8.198}, "sites": [["Ac", "2d", "1/3", "2/3", 0.259], ["Se", "1a", 0, 0, 0], ["S", "1b", 0, 0, 0.5], ["F", "2d", "1/3", "2/3", 0.7387]]}}, "notes_on_the_results": {"notes": ["Through its 3 Se, 3 S and 3 F, Ac shares faces with 6 Ac, edges with 6 Ac, and corners with 6 Ac.", "No moments survive from a start with parallel spins.", "The band gap is direct, at Γ."]}, "run_times": {"relaxation_and_ground_state": ["The learned potential PET-MAD, first guess at the structure, which DFT may not use (6 atoms): 16 s on 4 vCPUs (AMD EPYC).", "r²SCAN single point, 3 runs (6 atoms): from 9 s (75 k-points) to 24 s (81 k-points, spin-polarised) on 4 vCPUs (Intel Xeon), summing to 56 s.", "r²SCAN relaxation (6 atoms, 81 k-points, 5 steps): 40 s on 4 vCPUs (Intel Xeon).", "r²SCAN single point with band energies, 2 runs (6 atoms, 81 k-points): 6 s (bands at 3 k-points) and 14 s (bands at 68 k-points) on 4 vCPUs (Intel Xeon).", "r²SCAN+SOC single point with band energies (6 atoms, 75 k-points, bands at 6 k-points): 52 s on 4 vCPUs (Intel Xeon).", "r²SCAN+SOC single point with band energies (6 atoms, 75 k-points, with a search for the band edges over many further k-points): 21 s on 16 vCPUs (AMD EPYC).", "Together these used 18 vCPU-minutes."]}}